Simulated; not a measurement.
{"formula": "La6CrGe2S14", "space_group": "P1", "property": "surface energy and band edges", "of": {"face": "(1 0 0)", "terminations": ["S (out of 4 S), with 3 La at 1.24 Å beneath it as cut", "Ge, with 3 S (out of 4 S) at 0.87 Å and La3S3 at 2.45 Å beneath it as cut"]}, "method": {"name": "r²SCAN on a slab", "program": "dft"}, "notes": ["The cut isn't flat, but goes round some atoms.", "The cut breaks 9.7 La–S (3.00 to 3.30 Å) and 2.1 Ge–S (2.18 Å) bonds per nm², for the two new faces together.", "The slab's two sides differ, so its energy and stress are their means, and any pair of numbers is in the order of the terminations.", "The slab is bare and stoichiometric. A learned potential (PET-OMat) chose its cut and starting positions, from which r²SCAN relaxed it, with its middle held.", "The remaining notes are on the crystal's structure and ground state.", "r²SCAN can choose the wrong magnetic order, or give one to a crystal that really has none."], "caution": "The crystal's structure or ground state is in some doubt; see the notes after the results.", "structure": {"cell": {"a": 5.85, "b": 10.272, "c": 10.402, "alpha": 119.22, "beta": 90.44, "gamma": 90.03}, "sites": [["La", "1a", 0, 0, 0], ["La", "1a", 0.0014, 0.4138, 0.512], ["La", "1a", 0.0048, 0.8901, 0.409], ["La", "1a", 0.4951, 0.123, 0.7645], ["La", "1a", 0.4971, 0.6466, 0.8694], ["La", "1a", 0.5004, 0.5331, 0.2759], ["Cr", "1a", 0.7343, 0.7674, 0.6369], ["Ge", "1a", 0.0792, 0.4373, 0.9708], ["Ge", "1a", 0.587, 0.0988, 0.3058], ["S", "1a", 0.2143, 0.1021, 0.3088], ["S", "1a", 0.2259, 0.3582, 0.7474], ["S", "1a", 0.2292, 0.2863, 0.0451], ["S", "1a", 0.2288, 0.6631, 0.1139], ["S", "1a", 0.4853, 0.937, 0.8973], ["S", "1a", 0.5051, 0.8471, 0.4843], ["S", "1a", 0.5072, 0.5332, 0.5561], ["S", "1a", 0.707, 0.4335, 0.968], ["S", "1a", 0.7331, 0.8731, 0.1637], ["S", "1a", 0.7343, 0.2473, 0.2279], ["S", "1a", 0.7352, 0.1791, 0.5296], ["S", "1a", 0.963, 0.0017, 0.7235], ["S", "1a", 0.9635, 0.6853, 0.7889], ["S", "1a", 0.9833, 0.6, 0.3789]], "relaxed_in": "r²SCAN", "starting_structure": "a calculated one from the Materials Project", "slab": {"atoms": 92, "thickness_A": 23.4, "surface_cell": {"a": 10.27, "b": 10.4, "gamma": 60.8}}}, "values": {"mean_surface_energy_J_per_m2": null, "ionisation_energy_eV": null, "electron_affinity_eV": null}, "ground_state": {"method": "r²SCAN", "program": "dft", "energy_above_hull_meV_per_atom": 0, "magnetic_order": "antiferromagnetic"}, "notes_on_the_results": {"notes": ["The slab, or the cell that it's set against, may not have kept the crystal's state of spins and orbitals, since the slab has under a quarter of that cell's gap. More than 3.5 Å below the face, neighbouring atoms move 0.5 Å against each other as the slab relaxes, so it may no longer be a piece of this crystal. So its figures are unreliable, and none is given as a value.", "The remaining notes are on the crystal's structure and ground state.", "The crystal's relaxation began in space group P3 with 23 atoms in the primitive cell, and didn't keep that symmetry.", "Without a U, the gap in r²SCAN of a compound with moments on an open d shell can be several times too narrow."], "on_the_method": {"known_error": "None applies, since it gives no value."}}, "run_times": {"this_property": ["The learned potential PET-OMat, first guess at the structure, which DFT may not use (46 atoms): 9 s on 4 vCPUs (Intel Xeon).", "The learned potential PET-OMat, screening and relaxations of candidate slabs, 4 runs: from 91 s (at most 96 atoms, 1 face) to 5.4 min (at most 200 atoms, 6 faces) on 16 vCPUs (AMD EPYC), summing to 14 min.", "r²SCAN single point, 19 runs (spin-polarised): from 44 s (46 atoms, 3×3×3 k-mesh) to 16 min (138 atoms, 9 k-points, cell with vacuum) on 16 vCPUs (AMD EPYC), summing to 83 min.", "r²SCAN single point, 10 runs (spin-polarised): from 2.8 min (46 atoms, 6×6×6 k-mesh) to 33 min (184 atoms, 24 k-points, cell with vacuum) on 32 vCPUs, summing to 2.6 h.", "r²SCAN relaxation in a fixed cell, 5 runs (spin-polarised, cell with vacuum): from 2.0 min (46 atoms, 9 k-points, 6 steps) to 8.5 min (92 atoms, 9 k-points, 7 steps) on 16 vCPUs (AMD EPYC), summing to 28 min.", "r²SCAN relaxation in a fixed cell, 4 runs (spin-polarised, cell with vacuum): from 4.8 min (138 atoms, 6 k-points, 9 steps) to 31 min (184 atoms, 12 k-points, 8 steps) on 32 vCPUs, summing to 59 min.", "r²SCAN single point with band energies, 5 runs (spin-polarised): from 22 s (46 atoms, 8 k-points, bands at 1 k-point) to 17 min (138 atoms, 9 k-points, bands at 14 k-points, cell with vacuum) on 16 vCPUs (AMD EPYC), summing to 44 min.", "r²SCAN single point with band energies (184 atoms, 24 k-points, bands at 14 k-points, spin-polarised, cell with vacuum): 41 min on 32 vCPUs (Intel Xeon).", "HSE06 single point with band energies (46 atoms, 8 k-points, bands at 3 k-points, spin-polarised): 3.2 min on 32 vCPUs (AMD EPYC).", "HSE06 single point, 3 runs (92 atoms, 4 k-points, spin-polarised, cell with vacuum): 14 to 36 min each on 16 vCPUs (AMD EPYC), summing to 68 min.", "Together these used 202 vCPU-hours.", "These runs were for 6 cuts of its faces together."]}}